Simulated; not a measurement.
{"formula": "Ca2YMgO", "space_group": "P4/mmm", "property": "relaxed structure and formation energy", "method": {"name": "r²SCAN", "program": "dft", "known_error": "On compounds other than oxides and halides in our tests, it missed measured formation enthalpies by 0.06 eV per atom and volumes by 1.6% on average. Its competing phases and elements may have used any of our builds. Put on one zero, their energies agreed within 0.13 meV per atom in nine of ten, but about one magnetic run in fifty ended in another state."}, "notes": ["A learned potential took the relaxation's first steps, and DFT finished it. No distortion of lower symmetry was looked for, except any that an order of spins or orbitals brings, so the crystal may be unstable against one.", "The hull is built from a list of measured and predicted phases of these elements, in the same method. Most of those were relaxed by a learned potential and then loosely by DFT, which in a few left the potential's cell as it was.", "In our tests the cohesive energies of 22 transition metals missed by 0.4 eV per atom on average, and a compound carries its elements' errors in proportion.", "The states at the Fermi level are averaged over about 0.1 eV.", "The formation energy is relative to fcc Ca, hcp Y (ferromagnetic in r²SCAN, unlike the real metal; the moments lower that metal by about 40 meV per Y atom), hcp Mg and O₂ molecules.", "Our list of phases has no other structure of this formula, so none was compared."], "structure": {"cell": {"a": 5.107, "c": 4.628}, "sites": [["Ca", "2e", 0, 0.5, 0.5], ["Y", "1a", 0, 0, 0], ["Mg", "1c", 0.5, 0.5, 0], ["O", "1b", 0, 0, 0.5]], "relaxed_in": "r²SCAN", "before_relaxation": {"source": "a calculated one from the Alexandria database", "space_group": "P4/mmm", "cell": {"a": 5.151, "c": 4.631}, "sites": [["Ca", "2e", 0, 0.5, 0.5], ["Y", "1a", 0, 0, 0], ["Mg", "1c", 0.5, 0.5, 0], ["O", "1b", 0, 0, 0.5]]}}, "values": {"formation_energy_eV_per_atom": -1.243, "energy_above_hull_meV_per_atom": 89, "cohesive_energy_eV_per_atom": 3.81, "band_gap_eV": 0.0, "states_at_fermi_level_per_eV_per_atom": 0.39, "unenhanced_sommerfeld_coefficient_mJ_per_K2_per_mol_of_atoms": 0.92, "density_g_per_cm3": 2.88, "volume_Å3_per_atom": 24.14, "magnetic_order": "none", "dimensions_of_bonding": 3, "is_polar": false, "nearest_neighbours_Å": {"Y–O": 2.31, "Ca–O": 2.55, "Ca–Mg": 3.45}, "neighbours": {"Ca": "2 O at 2.55 Å (180° apart), 4 Y at 3.45 Å and 4 Mg at 3.45 Å", "Y": "2 O at 2.31 Å (180° apart), 8 Ca at 3.45 Å and 4 Mg at 3.61 Å", "Mg": "8 Ca at 3.45 Å and 4 Y at 3.61 Å [cuboctahedron]", "O": "2 Y at 2.31 Å (180° apart) and 4 Ca at 2.55 Å [OY₂Ca₄ octahedron]"}, "shortest_distances_of_other_pairs_Å": {"Ca–Ca": 3.61}, "lowest_mixture_of_other_formulas": [{"formula": "CaO", "space_group": "Fm-3m", "share_of_atoms": 0.4, "formation_energy_eV_per_atom": -3.219, "structure_is_from": "the Materials Project"}, {"formula": "YMg", "space_group": "Pm-3m", "share_of_atoms": 0.4, "formation_energy_eV_per_atom": -0.112, "structure_is_from": "the Materials Project"}, {"formula": "Ca", "share_of_atoms": 0.2}], "energy_above_that_mixture_meV_per_atom": 89}, "notes_on_the_results": {"notes": ["No moments survive from a start with parallel spins. The first, coarse run had moments, which died in the relaxation."]}, "run_times": {"relaxation_and_ground_state": ["The learned potential PET-MAD, first guess at the structure, which DFT may not use (5 atoms): 19 s on 4 vCPUs (AMD EPYC).", "r²SCAN single point, 4 runs (5 atoms): from 4 s (5×5×5 k-mesh, spin-polarised) to 7 s (250 k-points, light settings) on 4 vCPUs (AMD EPYC), summing to 21 s.", "r²SCAN relaxation (5 atoms, 320 k-points, spin-polarised, 5 steps): 29 s on 4 vCPUs (AMD EPYC).", "r²SCAN single point with band energies (5 atoms, 360 k-points, bands at 183 k-points): 6 s on 4 vCPUs (AMD EPYC).", "Together these used 5.0 vCPU-minutes."]}}